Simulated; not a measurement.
{"formula": "Cu2PuCl8", "space_group": "P-1", "property": "relaxed structure and formation energy", "method": {"name": "r²SCAN+U+rVV10 (U = 3 eV on Cu)", "program": "dft", "known_error": "On oxides, oxysalts and halides of mono- and divalent Cu in our tests, each left out of the fit of its elements' energies, it missed measured formation enthalpies by 0.02 eV per atom on average."}, "notes": ["A learned potential took the relaxation's first steps, and DFT finished it. No distortion of lower symmetry was looked for, except any that an order of spins or orbitals brings, so the crystal may be unstable against one.", "The values with spin–orbit coupling rest on a further run, with no atom moved and the spins started along c. All the others leave it out. With Pa to Cm we haven't tested the coupling's effect on the formation energy against measurement, and it can differ much between functionals and between programs.", "The hull is built from a list of measured and predicted phases of these elements, in the same method. Most of those were relaxed by a learned potential and then loosely by DFT, which in a few left the potential's cell as it was.", "The energies of the metals with a U, and of O₂, F₂ and Cl₂, each have a shift that is fitted to measured formation enthalpies.", "The density takes Pu's mass number as 244.", "A label such as Cl1 counts that element's sites, in the structure's order.", "Our list of phases has no other structure of this formula, so none was compared.", "A partly filled 5f shell has several states in r²SCAN, and a calculation can end in one that is up to 0.1 eV per atom above the lowest, with another gap and another ranking of the magnetic orders. An order of the 5f electrons can distort a crystal far more here than it really does: in our tests it strained a cubic one by 3.5%.", "The moments on plutonium are the spins alone, without the orbital moment, which opposes the spin and is usually as large or larger. The real moments on plutonium, and their order, may be quite different, or they may vanish.", "Plutonium has no stable isotope, so this crystal is radioactive.", "r²SCAN+U+rVV10 can choose the wrong magnetic order, or give one to a crystal that really has none."], "caution": "Some of these results are doubtful; see the notes after them.", "structure": {"cell": {"a": 6.135, "b": 6.227, "c": 7.38, "alpha": 99.91, "beta": 94.74, "gamma": 99.99}, "sites": [["Cu", "2i", 0.2768, 0.4804, 0.3546], ["Pu", "1a", 0, 0, 0], ["Cl", "2i", 0.0757, 0.7417, 0.6956], ["Cl", "2i", 0.1364, 0.7429, 0.2088], ["Cl", "2i", 0.383, 0.2527, 0.0576], ["Cl", "2i", 0.3961, 0.2807, 0.5594]], "relaxed_in": "r²SCAN+U+rVV10 (U = 3 eV on Cu)", "before_relaxation": {"source": "a calculated one from the Alexandria database", "space_group": "C2/m", "cell": {"a": 10.27, "b": 10.497, "c": 7.556, "beta": 116.33}, "sites": [["Cu", "4i", 0.3396, 0, 0.3639], ["Pu", "2a", 0, 0, 0], ["Cl", "4i", 0.1144, 0, 0.772], ["Cl", "4i", 0.4616, 0, 0.6932], ["Cl", "8j", 0.1873, 0.1701, 0.2178]]}}, "values": {"formation_energy_eV_per_atom": -1.283, "energy_above_hull_meV_per_atom": 66, "band_gap_eV": 0.9, "gap_is_direct": false, "least_direct_gap_eV": 1.01, "density_g_per_cm3": 4.0, "volume_Å3_per_atom": 24.7, "magnetic_order": "ferrimagnetic", "kind_of_order_is_decided_in_this_method": true, "net_moment_μB_per_formula_unit": 2.0, "formation_energy_with_spin_orbit_eV_per_atom": -1.293, "band_gap_with_spin_orbit_eV": 0.87, "dimensions_of_bonding": 2, "is_polar": false, "nearest_neighbours_Å": {"Cu–Cl": 2.25, "Pu–Cl": 2.55}, "neighbours": {"Cu": "6 Cl (5 at 2.25 to 2.59 and 1 at 3.21 Å) [CuCl₆ octahedron, uneven bonds, angles 80 to 98°]", "Pu": "6 Cl (2 at 2.55, 2 at 2.60 and 2 at 2.65 Å) [PuCl₆ octahedron, angles 84 to 96°]", "Cl1": "2 Cu at 2.32 and 3.21 Å and 1 Pu at 2.65 Å", "Cl2": "1 Cu at 2.35 Å and 1 Pu at 2.60 Å", "Cl3": "1 Pu at 2.55 Å and 1 Cu at 2.59 Å", "Cl4": "2 Cu at 2.25 and 2.27 Å (93° apart)"}, "shortest_distances_of_other_pairs_Å": {"Cu–Cu": 3.28, "Cu–Pu": 3.67}, "lowest_mixture_of_other_formulas": [{"formula": "CuCl2", "space_group": "C2/m", "share_of_atoms": 0.545, "formation_energy_eV_per_atom": -0.754, "structure_is_from": "the Materials Project"}, {"formula": "PuCl4", "space_group": "C2/c", "share_of_atoms": 0.455, "formation_energy_eV_per_atom": -2.061, "structure_is_by_analogy": true}], "energy_above_that_mixture_meV_per_atom": 66}, "notes_on_the_results": {"notes": ["The crystal's relaxation moved far from the starting structure.", "The crystal's relaxation began in space group C2/m with 11 atoms in the primitive cell, and didn't keep that symmetry.", "Through its 6 Cl, Cu shares edges with 2 Cu and 1 Pu, and corners with 2 Pu. Through its 6 Cl, Pu shares edges with 2 Cu, and corners with 4 Cu.", "The strongest bonds, judged by their lengths, form layers, and the shortest contact between those is Cu–Cl at 3.21 Å.", "The formation energy is relative to Cu's fitted energy, distorted δ-Pu (not its usual form, antiferromagnetic in r²SCAN+rVV10, unlike the real metal) and Cl₂'s fitted energy.", "Occupations of the d shells' natural orbitals, out of 1 for each spin, with U = 3 eV on Cu: Cu, majority 1.00 × 3, 0.99 × 2 and minority 1.00 × 3, 0.99, 0.47.", "The electrons with a U may settle in several states, and this is the lowest that a search found in this cell. The orbitals with a U have less symmetry than the starting structure, and the atoms were free to follow.", "The band gap is indirect, from Γ to the zone-boundary point k = (0, 0.5, 0). Both edges of the gap belong to the majority spin. The least direct gap within one spin lies at Γ. r²SCAN puts the filled 5f levels of plutonium too high and the empty ones too low, so the real gap may be much wider than r²SCAN's, as it was by 1.5 to 2 eV in our tests of three dioxides. Here k is in the reciprocal axes of the conventional cell."]}, "run_times": {"relaxation_and_ground_state": ["The learned potential PET-OMat, first guess at the structure, which DFT may not use (11 atoms): 8 s on 4 vCPUs (AMD EPYC).", "r²SCAN+U+rVV10 single point, 8 runs (11 atoms, spin-polarised): from 28 s (48 k-points, light settings) to 2.1 min (36 k-points) on 4 vCPUs, summing to 9.1 min.", "r²SCAN+U+rVV10 single point, 46 runs (spin-polarised): from 16 s (11 atoms, 75 k-points, light settings) to 3.7 min (22 atoms, 24 k-points, light settings) on 16 vCPUs, summing to 55 min.", "r²SCAN+U+rVV10 search for the lowest filling of the orbitals, 3 runs (11 atoms, spin-polarised, light settings): from 86 s (8 k-points) to 2.1 min (12 k-points) on 4 vCPUs, summing to 4.9 min.", "r²SCAN+U+rVV10 relaxation, 20 runs (spin-polarised): from 95 s (22 atoms, 36 k-points, 2 steps) to 54 min (22 atoms, 80 k-points, 29 steps) on 16 vCPUs, summing to 2.8 h.", "r²SCAN+U+rVV10 relaxation (22 atoms, 72 k-points, spin-polarised, 2 steps): 4.8 min on 32 vCPUs (AMD EPYC).", "r²SCAN+U+rVV10 relaxation, stopped by an error, 2 runs (11 atoms, 75 k-points, spin-polarised, 30 steps): 19 to 24 min each on 16 vCPUs.", "r²SCAN+U+rVV10 relaxation, with its SCF unconverged, 3 runs (spin-polarised): from 2.7 min (11 atoms, 75 k-points) to 4.2 min (22 atoms, 72 k-points) on 16 vCPUs (Intel Xeon), summing to 10 min.", "r²SCAN+U+rVV10 single point with band energies, 3 runs (11 atoms, spin-polarised): from 2.5 min (48 k-points, bands at 20 k-points) to 10 min (144 k-points, bands at 293 k-points) on 16 vCPUs (Intel Xeon), summing to 20 min.", "r²SCAN+U+rVV10+SOC single point with band energies (11 atoms, 48 k-points, bands at 20 k-points): 8.2 min on 16 vCPUs (Intel Xeon).", "Together these used 85 vCPU-hours."]}}